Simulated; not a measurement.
{"formula": "C12H34B12N4", "space_group": "P-1", "property": "refractive index and optical absorption", "method": {"name": "r²SCAN+rVV10 by independent particles, moved to HSE06's gap, without excitons, local fields, phonons or spin–orbit coupling", "program": "dft", "known_error": "In our tests on three crystals of molecules or rare-gas atoms the refractive index was 6 to 9% too high, partly because their relaxed cells are denser than the measured ones."}, "notes": ["The onsets rest on HSE06's gap, which is too narrow in such crystals, and leave out excitons, which lower a real edge and so take back much of that error, or reverse it. In our two tests, that gap lay 0.3 and 0.4 eV above the measured edge of absorption.", "Coordinates of k are in the reciprocal axes of the conventional cell.", "The remaining notes are on the crystal's structure and ground state.", "In a crystal of molecules, the gap in r²SCAN+rVV10 was typically 35 to 45% narrower than by G₀W₀ in our tests."], "values": {"refractive_index_at_long_wavelengths": 1.73, "electronic_permittivity": 2.98, "refractive_index_at_589_nm": 1.75, "refractive_index_at_589_nm_by_polarisation": {"at 28° from a": 1.67, "at 53° from b": 1.78, "at 5° from c": 1.8}, "birefringence_at_long_wavelengths": 0.121, "birefringence_at_589_nm": 0.131, "abbe_number": 41, "onset_of_direct_absorption_at_1_per_μm_eV": 5.84, "onset_above_band_gap_eV": 0.04, "onset_of_direct_absorption_at_10_per_μm_eV": 5.87, "direct_absorption_at_589_nm_per_μm": 0, "efficiency_of_an_ideal_solar_cell_0.5_μm_thick_by_direct_absorption_percent": 0.0}, "structure": {"cell": {"a": 8.118, "b": 8.275, "c": 8.704, "alpha": 69.33, "beta": 83.43, "gamma": 68.15}, "sites": [["C", "2i", 0.0814, 0.2289, 0.0711], ["C", "2i", 0.0778, 0.204, 0.7947], ["C", "2i", 0.145, 0.1078, 0.5483], ["C", "2i", 0.2334, 0.2688, 0.1173], ["C", "2i", 0.2637, 0.9607, 0.9761], ["C", "2i", 0.2807, 0.9271, 0.832], ["H", "2i", 0.0231, 0.6633, 0.2626], ["H", "2i", 0.032, 0.6457, 0.9829], ["H", "2i", 0.021, 0.2207, 0.5002], ["H", "2i", 0.0348, 0.1411, 0.1786], ["H", "2i", 0.1458, -0.0199, 0.5382], ["H", "2i", 0.1612, 0.4694, 0.4782], ["H", "2i", 0.188, 0.3446, 0.2037], ["H", "2i", 0.2152, 0.8392, 0.3407], ["H", "2i", 0.2225, 0.6425, 0.7091], ["H", "2i", 0.2574, 0.1402, 0.4829], ["H", "2i", 0.2855, 0.3504, 0.0092], ["H", "2i", 0.3301, 0.8771, 0.0933], ["H", "2i", 0.3412, 0.1401, 0.1776], ["H", "2i", 0.3634, 0.809, 0.7983], ["H", "2i", 0.3894, 0.5481, 0.1769], ["H", "2i", 0.4093, 0.229, 0.7746], ["H", "2i", 0.508, 0.1716, 0.4477], ["B", "2i", 0.3021, 0.4822, 0.4865], ["B", "2i", 0.3333, 0.6976, 0.4072], ["B", "2i", 0.3384, 0.5834, 0.6227], ["B", "2i", 0.4353, 0.5278, 0.3109], ["B", "2i", 0.4453, 0.3424, 0.6607], ["B", "2i", 0.5047, 0.3083, 0.4684], ["N", "2i", 0.1359, 0.1335, 0.9502], ["N", "2i", 0.1636, 0.0804, 0.721]], "relaxed_in": "r²SCAN+rVV10", "starting_structure": "a measured one from the Crystallography Open Database"}, "ground_state": {"method": "r²SCAN+rVV10", "program": "dft", "energy_above_hull_meV_per_atom": 226, "magnetic_order": "none"}, "notes_on_the_results": {"notes": ["Every transition is moved up by 0.90 eV, which makes the least direct gap 5.84 eV, as in HSE06. The band gap in HSE06 is 5.80 eV, and without phonons nothing is absorbed between the two.", "The transition across r²SCAN+rVV10's least direct gap, at a point near k = (0.44, 0.4, 0.17), is weak: its Kane energy 2|p|²/m is 0.30 eV, as a mean over polarisations. The first transition at that point whose mean Kane energy is 1 eV or more lies 0.61 eV higher. But absorption is strong just above that gap, so the transition across the least direct gap doesn't describe the edge.", "The polarisations' onsets lie close together: their spread, from where one reaches 1 per μm to where all do, is 0.03 eV.", "Up to 13 eV, the mean ε₂, smoothed by 0.1 eV, has 5 peaks, of which the lowest in energy and the most prominent are 1.1 at 6.0 eV, 2.2 at 7.5 eV, 5.5 at 8.4 eV and 3.3 at 10.7 eV.", "The remaining notes are on the crystal's structure and ground state.", "Its volume ends 8% smaller than in the measured structure from which it began. The calculation leaves out thermal and zero-point expansion."]}, "run_times": {"this_property": ["HSE06 single point with band energies (62 atoms, 12 k-points, bands at 10 k-points): 31 s on 16 vCPUs (AMD EPYC).", "r²SCAN+rVV10 single point with independent-particle optics (62 atoms, 36 k-points, 203 bands, k·p interpolation between the k-points): 34 s on 16 vCPUs (AMD EPYC).", "r²SCAN+rVV10 single point with independent-particle optics (62 atoms, 36 k-points, 1 k-point for the optics, 94 empty bands): 25 s on 16 vCPUs (AMD EPYC).", "Together these used 24 vCPU-minutes."]}}